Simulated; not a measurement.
{"material": "amorphous SiO₂/largely crystalline HfO₂ with an oxide layer of 50% Lu and 50% Mg", "family": "dipole layers between amorphous silica and largely crystalline hafnia", "design": {"dopant": "Mg", "codopant": "Lu", "share": 50}, "added_cations_1e14_per_cm2": {"Lu": 3.63, "Mg": 3.63}, "method": "Learned potentials made this structure. NEP89 quenched the two films, and PET-MAD relaxed them, and then, with every mass set to 25 u, melted the middle of the stack at 5000 K, held it at 3200 K for 4.5 ps, cooled it to 1400 K in 9 ps and then to 100 K, and relaxed it. r²SCAN at 500 eV (PAW, Γ point, dipole correction) then relaxed it for up to 12 steps, towards 0.12 eV/Å. Atoms tagged 0 stayed where the potentials put them, and those tagged 2 moved as one body. The undoped stacks' and crystalline oxides' values were calculated beforehand in the DFT code, with the same PAW files. A threshold shift is the vacuum step of a blank, which is the same stack with a layer of HfO₂, less this stack's.", "check_against_measurements": "This method missed its check: for six elements, differences between mean shifts were 0.32 V off, where 0.25 was allowed and predicting no change gives 0.44. That supports a large change's direction, and not its size. The other quantities are unchecked. No measured shift was compared for Lu.", "limits": "There is no silicon channel, gate metal or fixed charge, and the layer was put at the interface by hand. The potentials have no explicit long-range electrostatics. PET-MAD's energies favour large dipoles more than r²SCAN's do, so it probably exaggerates differences between layers. The slab's free faces can set its gap. The melt's height is fixed by an assumed volume for each oxide, which the added thickness mostly repeats.", "note": "This is one small glass. Its step scatters from glass to glass by 0.6 to 1.2 V, depending on the layer, so only the mean of many is a prediction. A state's shares are as the DFT code divides it among the atoms, and another division would give other shares.", "zero_of_the_shifts": "The blank only adds HfO₂ to HfO₂, which should shift nothing, yet its vacuum step lies 0.26 ± 0.05 V from that of the stack with no layer, for an unknown cause. So the zero of these shifts is unsure by about that much, and those from the blank were mostly more negative than the measured ones.", "threshold_shift_of_all_cells_V": {"mean": -0.289, "standard_error": 0.077, "cells": 128, "mean_from_the_stack_with_no_layer": -0.025}, "r2SCAN": {"vacuum_step_hafnia_less_silica_eV": -1.147, "slab_gap_eV": 4.196, "highest_filled_state_shares": {"O": 0.94, "Si": 0.02, "Hf": 0.01, "Mg": 0.01, "Lu": 0.02}, "lowest_empty_state_shares": {"O": 0.4, "Si": 0.0, "Hf": 0.6, "Mg": 0.0, "Lu": 0.0}, "threshold_shift_V": -0.236, "largest_force_left_eV_per_angstrom": 0.202, "dopants": {"Lu": {"effective_coordination_number": 5.35, "oxygen_bond_angstrom": 2.219, "share_of_its_oxygens_on_Si": 0.56, "share_of_its_oxygens_on_Hf": 0.56}, "Mg": {"effective_coordination_number": 4.36, "oxygen_bond_angstrom": 2.026, "share_of_its_oxygens_on_Si": 0.47, "share_of_its_oxygens_on_Hf": 0.53}}, "Si_O_Si_bridges": 42, "oxygens_on_one_Si": 12, "O_O_bonds": 0}, "structure_from_the_learned_potentials": {"cell_angstrom": [10.5, 10.5, 29.0], "elements": "O O O O O O O O Si O Si O O O Si O Si O O Si O Si O O Si Si Si O O O Si O O O Si O Si O O O Si O O O O O O O O Si Si Si Si O Si O O O O Si O O Si O Si O Si O O O Si Si Hf O O Hf Hf O O O O Hf O O O O O Hf O Hf O O O O Hf O O Hf O Hf O Hf O O O O O O Hf O O O O Hf Hf Hf O Hf O O Hf O O O Hf O Hf O O O Hf Hf O O Hf O Hf O O O Hf O Hf O O O Mg Mg O Lu Lu O Mg Mg O O O O O Lu O Lu", "tags": "001010101101101100101000000111100101010101101000101000101111001110101011212122221212212111121121211212122211222212112122112122122122112111121211111111111111111111", "positions_angstrom": [[5.346, 7.885, 5.757], [6.791, 5.822, 6.158], [7.341, 8.686, 12.602], [0.037, 2.566, 6.973], [9.87, 6.421, 12.585], [3.437, 4.273, 8.392], [5.691, 3.981, 13.907], [1.665, 0.792, 6.005], [3.299, 7.923, 13.287], [6.819, 1.944, 10.288], [1.586, 2.216, 6.767], [7.097, 5.017, 9.883], [2.197, 7.854, 12.004], [2.336, 8.826, 7.504], [7.996, 1.072, 9.665], [1.849, 3.205, 10.407], [7.77, 0.373, 6.606], [4.191, 5.452, 6.134], [8.037, 4.487, 12.218], [1.474, 7.513, 7.98], [9.6, 1.384, 9.536], [8.383, 5.905, 6.427], [7.542, 0.557, 8.201], [5.347, 9.317, 7.954], [9.937, 8.491, 6.217], [5.214, 8.133, 9.068], [2.143, 9.734, 6.142], [0.078, 3.828, 12.31], [4.713, 8.414, 12.606], [3.842, 8.027, 9.922], [10.217, 0.375, 10.695], [5.153, 6.782, 8.153], [8.458, 3.424, 8.293], [5.243, 1.543, 12.433], [2.932, 2.97, 9.207], [5.437, 3.906, 11.419], [5.375, 6.476, 6.556], [9.829, 9.447, 12.998], [8.534, 5.994, 8.052], [2.654, 8.975, 14.304], [9.028, 3.075, 6.795], [7.775, 0.594, 13.724], [9.686, 5.034, 10.242], [8.937, 9.77, 6.307], [3.253, 5.651, 11.252], [9.098, 7.178, 5.681], [3.725, 9.862, 5.701], [1.899, 6.135, 7.2], [0.279, 9.465, 10.368], [8.52, 4.809, 9.163], [6.093, 7.966, 11.879], [2.922, 4.879, 6.961], [5.168, 9.394, 6.325], [10.449, 7.977, 7.672], [8.315, 9.98, 12.75], [0.84, 8.941, 5.438], [6.286, 8.337, 10.276], [0.551, 1.292, 11.731], [8.487, 0.117, 11.118], [1.221, 2.779, 11.857], [6.382, 10.398, 5.892], [2.355, 1.893, 8.154], [2.781, 7.029, 10.642], [4.201, 2.222, 9.938], [6.686, 4.945, 11.438], [8.192, 1.866, 6.098], [5.391, 2.293, 11.04], [2.261, 3.598, 6.169], [1.539, 7.083, 9.569], [8.988, 4.465, 5.943], [9.566, 4.996, 11.89], [6.544, 4.806, 15.062], [3.956, 2.486, 23.137], [9.231, 7.553, 19.06], [2.667, 4.239, 23.507], [5.497, 7.628, 18.23], [1.29, 4.238, 22.037], [0.168, 9.488, 21.74], [7.948, 5.981, 21.546], [7.942, 9.483, 21.546], [1.732, 6.49, 17.568], [3.952, 9.486, 23.137], [7.601, 3.574, 15.48], [5.421, 5.987, 21.739], [5.106, 7.736, 23.558], [5.432, 4.951, 16.229], [2.694, 9.486, 21.554], [8.161, 2.473, 19.384], [7.371, 6.101, 14.674], [9.164, 3.968, 16.69], [6.797, 4.195, 19.955], [7.912, 7.735, 23.498], [6.755, 0.786, 19.826], [4.196, 5.648, 18.35], [1.289, 7.739, 22.038], [6.804, 7.783, 19.956], [2.661, 0.736, 23.508], [2.629, 9.364, 19.45], [1.403, 7.763, 19.936], [3.958, 5.986, 23.135], [1.568, 0.741, 19.816], [6.541, 4.238, 22.032], [6.908, 2.558, 17.838], [10.353, 7.739, 23.562], [5.108, 4.237, 23.559], [2.664, 7.739, 23.51], [9.447, 9.586, 17.673], [1.832, 4.259, 19.809], [9.201, 9.486, 23.129], [2.698, 5.99, 21.553], [0.17, 2.489, 21.741], [5.417, 9.489, 21.742], [3.028, 4.082, 15.239], [9.203, 2.488, 23.13], [1.735, 2.621, 15.393], [0.146, 0.619, 18.125], [5.104, 0.738, 23.561], [2.635, 2.499, 19.274], [7.911, 0.739, 23.494], [10.351, 0.737, 23.558], [0.025, 7.659, 17.356], [6.54, 9.465, 17.978], [7.914, 4.24, 23.507], [6.807, 6.118, 17.994], [6.534, 0.738, 22.029], [7.945, 2.495, 21.546], [8.117, 9.415, 19.31], [0.173, 5.989, 21.746], [10.355, 4.236, 23.56], [1.742, 2.2, 17.511], [1.288, 0.738, 22.036], [9.202, 5.985, 23.132], [9.324, 0.668, 19.674], [5.082, 0.872, 15.985], [6.537, 7.738, 22.028], [3.886, 0.0, 18.372], [2.593, 6.144, 19.381], [1.576, 0.613, 15.355], [3.961, 7.863, 19.546], [2.696, 2.484, 21.555], [8.073, 5.933, 19.452], [5.418, 2.489, 21.741], [5.635, 0.969, 17.999], [4.458, 2.629, 18.659], [9.108, 4.304, 18.831], [1.538, 9.414, 17.701], [5.665, 4.265, 18.157], [9.188, 6.725, 14.678], [0.051, 3.513, 15.398], [3.33, 9.929, 16.188], [6.2, 1.838, 14.33], [4.307, 8.013, 16.651], [0.172, 8.074, 11.718], [0.697, 9.594, 14.468], [2.274, 2.824, 13.087], [10.42, 8.1, 15.436], [6.14, 6.351, 11.988], [9.557, 5.951, 16.626], [9.49, 2.144, 17.62], [3.748, 4.514, 13.085], [3.494, 6.481, 14.004], [3.514, 5.952, 16.196]]}, "structure_after_r2SCAN": {"cell_angstrom": [10.5, 10.5, 29.0], "elements": "O O O O O O O O Si O Si O O O Si O Si O O Si O Si O O Si Si Si O O O Si O O O Si O Si O O O Si O O O O O O O O Si Si Si Si O Si O O O O Si O O Si O Si O Si O O O Si Si Hf O O Hf Hf O O O O Hf O O O O O Hf O Hf O O O O Hf O O Hf O Hf O Hf O O O O O O Hf O O O O Hf Hf Hf O Hf O O Hf O O O Hf O Hf O O O Hf Hf O O Hf O Hf O O O Hf O Hf O O O Mg Mg O Lu Lu O Mg Mg O O O O O Lu O Lu", "tags": "001010101101101100101000000111100101010101101000101000101111001110101011212122221212212111121121211212122211222212112122112122122122112111121211111111111111111111", "positions_angstrom": [[5.346, 7.885, 5.757], [6.791, 5.822, 6.158], [7.438, 8.797, 12.501], [0.037, 2.566, 6.973], [10.048, 6.538, 12.361], [3.437, 4.273, 8.392], [6.089, 4.447, 13.394], [1.665, 0.792, 6.005], [3.418, 8.173, 13.111], [6.849, 2.022, 10.229], [1.586, 2.216, 6.767], [7.198, 5.054, 10.015], [2.261, 8.006, 11.911], [2.336, 8.826, 7.504], [8.038, 1.167, 9.607], [1.837, 3.261, 10.349], [7.77, 0.373, 6.606], [4.191, 5.452, 6.134], [8.221, 4.566, 12.197], [1.474, 7.513, 7.98], [9.637, 1.517, 9.476], [8.383, 5.905, 6.427], [7.542, 0.557, 8.201], [5.347, 9.317, 7.954], [9.937, 8.491, 6.217], [5.214, 8.133, 9.068], [2.143, 9.734, 6.142], [0.207, 3.941, 12.29], [4.825, 8.63, 12.43], [3.842, 8.062, 9.886], [10.286, 0.495, 10.593], [5.153, 6.782, 8.153], [8.458, 3.424, 8.293], [5.378, 1.758, 12.414], [2.932, 2.97, 9.207], [5.391, 4.018, 11.194], [5.375, 6.476, 6.556], [9.94, 9.521, 12.829], [8.534, 5.994, 8.052], [2.848, 9.33, 14.06], [9.028, 3.075, 6.795], [7.975, 0.728, 13.583], [9.802, 4.989, 10.126], [8.937, 9.77, 6.307], [3.169, 5.692, 11.157], [9.098, 7.178, 5.681], [3.725, 9.862, 5.701], [1.899, 6.135, 7.2], [0.405, 9.632, 10.195], [8.52, 4.809, 9.163], [6.198, 8.06, 11.788], [2.922, 4.879, 6.961], [5.168, 9.394, 6.325], [10.449, 7.977, 7.672], [8.43, 10.062, 12.622], [0.84, 8.941, 5.438], [6.35, 8.388, 10.186], [0.568, 1.379, 11.708], [8.559, 0.177, 10.999], [1.274, 2.852, 11.808], [6.382, 10.398, 5.892], [2.355, 1.893, 8.154], [2.767, 7.098, 10.596], [4.178, 2.184, 9.934], [6.725, 4.955, 11.616], [8.192, 1.866, 6.098], [5.418, 2.398, 10.953], [2.261, 3.598, 6.169], [1.492, 7.151, 9.578], [8.988, 4.465, 5.943], [9.704, 5.077, 11.761], [6.911, 5.123, 14.698], [4.391, 2.768, 22.734], [9.646, 7.844, 18.747], [3.102, 4.521, 23.104], [5.926, 7.918, 17.84], [1.726, 4.52, 21.634], [0.604, 9.77, 21.337], [8.384, 6.263, 21.143], [8.378, 9.765, 21.142], [2.137, 6.691, 17.212], [4.388, 9.768, 22.734], [7.924, 3.844, 15.046], [5.857, 6.269, 21.336], [5.542, 8.018, 23.155], [5.767, 5.109, 15.828], [3.13, 9.768, 21.151], [8.609, 2.706, 18.995], [7.724, 6.44, 14.432], [9.448, 4.243, 16.361], [7.206, 4.489, 19.553], [8.348, 8.017, 23.095], [7.171, 1.068, 19.444], [4.626, 5.907, 17.996], [1.725, 8.021, 21.635], [7.209, 8.048, 19.545], [3.097, 1.018, 23.105], [3.041, 9.635, 19.081], [1.82, 8.03, 19.535], [4.394, 6.268, 22.732], [1.973, 1.009, 19.4], [6.977, 4.52, 21.629], [7.354, 2.823, 17.423], [10.788, 8.021, 23.159], [5.544, 4.519, 23.156], [3.1, 8.021, 23.107], [9.889, 9.817, 17.255], [2.264, 4.533, 19.435], [9.636, 9.768, 22.726], [3.134, 6.272, 21.15], [0.606, 2.771, 21.338], [5.852, 9.77, 21.339], [3.356, 4.261, 14.983], [9.638, 2.769, 22.727], [1.962, 2.886, 15.125], [0.613, 0.883, 17.583], [5.54, 1.02, 23.158], [3.06, 2.768, 18.934], [8.347, 1.021, 23.091], [10.787, 1.019, 23.155], [0.44, 7.892, 17.054], [6.967, 9.749, 17.588], [8.35, 4.522, 23.104], [7.203, 6.377, 17.572], [6.97, 1.02, 21.626], [8.38, 2.777, 21.143], [8.564, 9.693, 18.898], [0.609, 6.271, 21.342], [10.791, 4.518, 23.157], [2.17, 2.521, 17.184], [1.723, 1.02, 21.633], [9.638, 6.267, 22.729], [9.742, 0.937, 19.195], [5.407, 1.14, 15.681], [6.972, 8.02, 21.625], [4.304, 0.277, 18.026], [3.027, 6.412, 19.017], [1.527, 0.876, 15.32], [4.38, 8.144, 19.137], [3.132, 2.766, 21.152], [8.48, 6.197, 19.035], [5.854, 2.77, 21.338], [6.039, 1.249, 17.662], [4.895, 2.891, 18.35], [9.528, 4.531, 18.5], [2.001, 9.61, 17.32], [6.068, 4.521, 17.802], [9.559, 6.962, 14.397], [0.41, 3.98, 15.111], [3.683, 10.163, 15.888], [6.55, 2.124, 14.144], [4.689, 8.28, 16.258], [0.258, 8.188, 11.479], [0.868, 9.863, 14.234], [2.409, 2.881, 12.966], [10.842, 8.248, 15.134], [6.176, 6.463, 11.926], [9.854, 6.221, 16.426], [9.927, 2.424, 17.172], [3.883, 4.685, 12.88], [3.622, 6.719, 13.794], [3.865, 6.18, 15.902]]}, "run_times": ["melt and quench of 2 cells with the learned potential PET-MAD, 64 runs (162 atoms): 2,270 to 4,951 s each on 4 vCPUs (AMD EPYC, Intel Xeon).", "r²SCAN relaxation, 128 runs (162 atoms): 87 to 965 s each on 16 vCPUs (AMD EPYC, Intel Xeon).", "HSE06 single point, 4 runs (162 atoms): 624 to 1,263 s each on 16 vCPUs (AMD EPYC, Intel Xeon)."]}